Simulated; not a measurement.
{"formula": "Y3ScS6", "space_group": "P2_1/m", "property": "Seebeck coefficient against doping and temperature", "of": {"carriers": "holes"}, "method": {"name": "Boltzmann equation at a constant relaxation time, on HSE06's bands with spin–orbit coupling, as our own script fitted them to its levels and r²SCAN's", "program": "The DFT code and BoltzTraP2 26.3.1", "known_error": "In our only tests with gaps over 1 eV in r²SCAN, on three oxides and TiCoSb, whose gaps reach 2.2 eV, it fell short of all 14 measured coefficients, typically by a third. Our checks add no k-points between the lines that a note describes, so a value can occasionally be off by several times what they show, above all where many bands cross near an edge, as in a supercell."}, "notes": ["Each mass is that of one parabolic band with as many holes and the same conductivity or Seebeck coefficient.", "The values without an axis are for grains of all orientations side by side. In so low a symmetry the axes are the conductivity's principal ones, which are found anew at each doping and temperature.", "While one sign of carrier conducts, the coefficient depends on how the relaxation time changes with energy, and not on its length. The second set of values has scattering in proportion to the density of states, which in doped crystals missed measurements by more, nearly always falling short, and sometimes had the wrong sign.", "The highest power factor is sought among the dopings of 10¹⁷ to 10²¹ per cm³ that give the coefficient the carriers' own sign, and leave the Fermi level within 0.5 eV of the gap.", "Doping only moves the Fermi level in the static crystal's bands, which is crude at 10²¹ per cm³. Phonon drag and polarons are left out, and whether the crystal can be so doped or so heated isn't calculated.", "The remaining notes are on the crystal's structure and ground state.", "The gap in r²SCAN is typically 20 to 30% too narrow, by our tests."], "structure": {"cell": {"a": 10.799, "b": 3.874, "c": 11.169, "beta": 108.26}, "sites": [["Y", "2e", 0.0471, 0.25, 0.1974], ["Y", "2e", 0.4388, 0.25, 0.3343], ["Y", "2e", 0.6845, 0.25, 0.0089], ["Sc", "2e", 0.1538, 0.25, 0.5825], ["S", "2e", 0.1107, 0.25, 0.9585], ["S", "2e", 0.3858, 0.25, 0.56], ["S", "2e", 0.4787, 0.25, 0.1131], ["S", "2e", 0.7447, 0.25, 0.7752], ["S", "2e", 0.8099, 0.25, 0.2633], ["S", "2e", 0.92, 0.25, 0.5908]], "relaxed_in": "r²SCAN", "starting_structure": "a guess, made by putting other elements into another crystal's structure, and relaxing or resizing it with learned potentials"}, "values": {"net_doping_per_cm3": [1e+18, 1e+19, 1e+20, 1e+21], "seebeck_coefficient_microvolt_per_K": {"300 K": [492, 296, 118, 5], "600 K": [570, 372, 180, 28], "900 K": [613, 415, 220, 61]}, "seebeck_coefficient_with_scattering_by_density_of_states_microvolt_per_K": {"300 K": [452, 257, 84, 0], "600 K": [527, 329, 138, -3], "900 K": [569, 371, 175, 8]}, "seebeck_coefficient_by_axis_microvolt_per_K": {"best conducting": {"300 K": [485, 289, 110, 38], "600 K": [554, 356, 162, 75], "900 K": [588, 390, 192, 113]}, "second": {"300 K": [510, 314, 137, -35], "600 K": [604, 407, 217, -27], "900 K": [662, 465, 271, 2]}, "third": {"300 K": [514, 318, 138, 14], "600 K": [599, 402, 209, 35], "900 K": [641, 443, 246, 66]}}, "conductivity_over_relaxation_time_1e18_per_ohm_m_s": {"300 K": [0.039, 0.39, 3.6, 16], "600 K": [0.034, 0.33, 3.1, 15], "900 K": [0.028, 0.27, 2.6, 14]}, "conductivity_over_relaxation_time_by_axis_1e18_per_ohm_m_s": {"best conducting": {"300 K": [0.087, 0.86, 7.7, 19], "600 K": [0.069, 0.68, 6.2, 19], "900 K": [0.052, 0.51, 4.6, 18]}, "second": {"300 K": [0.018, 0.18, 1.9, 18], "600 K": [0.019, 0.19, 1.9, 17], "900 K": [0.019, 0.19, 1.9, 16]}, "third": {"300 K": [0.012, 0.12, 1.3, 11], "600 K": [0.013, 0.13, 1.3, 9.7], "900 K": [0.012, 0.12, 1.2, 8.6]}}, "undoped_seebeck_coefficient_microvolt_per_K": {"900 K": -95}, "undoped_seebeck_coefficient_with_scattering_by_density_of_states_microvolt_per_K": {"900 K": -231}, "undoped_seebeck_coefficient_by_axis_microvolt_per_K": {"best conducting": {"900 K": -633}, "second": {"900 K": 486}, "third": {"900 K": -20}}, "undoped_conductivity_over_relaxation_time_1e18_per_ohm_m_s": {"900 K": 5.7e-05}, "undoped_conductivity_over_relaxation_time_by_axis_1e18_per_ohm_m_s": {"best conducting": {"900 K": 7.7e-05}, "second": {"900 K": 6.8e-05}, "third": {"900 K": 2.6e-05}}, "undoped_carriers_of_each_sign_per_cm3": {"900 K": 950000000000000.0}, "fermi_level_below_the_valence_band_top_eV": {"300 K": [-0.09, -0.02, 0.06, 0.3], "600 K": [-0.23, -0.11, 0.03, 0.29], "900 K": [-0.39, -0.21, -0.02, 0.27]}, "conductivity_mass_in_electron_masses": {"300 K": [0.72, 0.72, 0.78, 1.8], "600 K": [0.84, 0.84, 0.9, 1.9], "900 K": [1.0, 1.0, 1.1, 2.0]}, "seebeck_mass_in_electron_masses": {"300 K": [0.99, 0.99, 0.95, null], "600 K": [0.9, 0.9, 0.86, 0.46], "900 K": [0.84, 0.84, 0.82, 0.7]}, "highest_power_factor_over_relaxation_time_1e10_W_per_m_K2_s": {"300 K": 5.3, "600 K": 10, "900 K": 13}, "doping_at_that_power_factor_per_cm3": {"300 K": 6e+19, "600 K": 1e+20, "900 K": 2e+20}, "seebeck_coefficient_at_that_power_factor_microvolt_per_K": {"300 K": 152, "600 K": 174, "900 K": 179}, "gap_of_these_bands_eV": 1.84}, "ground_state": {"method": "r²SCAN", "program": "dft", "energy_above_hull_meV_per_atom": 12, "magnetic_order": "none"}, "notes_on_the_results": {"notes": ["The bands are r²SCAN's, corrected by a fit to HSE06's own levels at 36 k-points. Near the edges the fit misses a point that is left out of it by about 4 meV, on average.", "The bands have a gap of 1.84 eV, against a gap of 1.32 eV in r²SCAN with spin–orbit coupling.", "Within 0.3 eV of their top, the valence bands have maxima at Γ (one valley).", "The sums count the calculated bands' states within 1.2 eV of the band edges, with BoltzTraP2's limit on the Fermi function's argument (fd._FD_XMAX) set to 60. For the second set, our script finds the mean squared velocity at each energy in bins of 0.005 meV, on up to eight randomly shifted k-meshes.", "BoltzTraP2 interpolated the bands from 419 k-points that symmetry leaves distinct, and misses further points near the edges by about 1 meV. The crystal's lattice planes lie up to 10.6 Å apart, so each k-point near a band edge was put on a line of 12 across the zone, at right angles to those planes. As a check, the sums were repeated with lines of half as many, and with a Fourier series that is smoother from one line to the next, each time with other random shifts. That changes the given tables of Seebeck coefficients and conductivities by 2% or less, with a coefficient's size taken as at least 86 μV/K and at most 500. A Seebeck mass is also null where the coefficient is under 10 μV/K in size.", "The undoped values hang on the gap, and the coefficient above all on the assumption that electrons and holes have the same relaxation time. At 900 K they hold only for a perfect crystal, since a real one's defects can outnumber so few carriers. At 300 and 600 K so few carriers cross the gap that they aren't given."]}, "run_times": {"this_property": ["r²SCAN+SOC single point with band energies, 5 runs (20 atoms, 24 k-points): from 34 s (bands at 6 k-points) to 96 s (bands at 85 k-points) on 16 vCPUs (Intel Xeon), summing to 4.6 min.", "Gaussian-process model of a hybrid's correction to the bands, 3 runs: 2 s each on 4 vCPUs (AMD EPYC), summing to 6 s.", "HSE06+SOC single point with band energies, 4 runs (20 atoms, 15 k-points, light settings): from 61 s to 2.4 min (both of those: bands at 9 k-points) on 32 vCPUs, summing to 7.5 min.", "r²SCAN+SOC single point with band energies, 3 runs (20 atoms, 24 k-points): from 97 s (bands at 83 k-points) to 4.0 min (bands at 82 k-points) on 16 vCPUs (Intel Xeon), summing to 7.5 min.", "BoltzTraP2, band interpolation and Boltzmann transport, 3 runs (20 atoms, 12 bands): from 12 s to 15 s (both of those: 419 irreducible k-points) on 4 vCPUs (AMD EPYC), summing to 41 s.", "BoltzTraP2, band interpolation and search for valleys (20 atoms, 12 bands, 177 irreducible k-points): 4 s on 4 vCPUs (AMD EPYC).", "Together these used 7.3 vCPU-hours."]}}